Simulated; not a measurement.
{"formula": "SrBi2Nb2O9", "space_group": "Cmc2_1", "property": "point defect", "of": {"defect": "Nb vacancy"}, "method": {"name": "DD-RSH-CAM supercell at one k-point, with the atoms held where r²SCAN left them after a search in PBEsol, and corrected for its size", "program": "VASP 6.6.1, with our DFT code for the band gap and the permittivities, and pydefect 0.10.1 for the correction"}, "notes": ["Charges from +1 to −5 were calculated, in a supercell of 112 atoms whose images lie 11.2 Å apart. There, at one mean-value k-point, away from Γ, VASP relaxed 59 defect structures with PBEsol, and then, with r²SCAN, the best at each charge that the defect held. A relaxation stops, often at its first step in the second functional, once it is predicted to gain under 4 meV more in the first or 8 meV in the second, and that gain is counted. One that runs out of steps may have up to 50 meV left. The size correction (after Kumagai and Oba) uses a static permittivity of 49 to 185 by axis.", "Each charge's spin was chosen at a k-point that splits degenerate levels, and in PBEsol unless another came close there, so a higher one may be the true one. Only the nearest neighbours are listed, so longer bonds may be left out."], "caution": "Some of these results are doubtful; see the notes after them.", "structure": {"cell": {"a": 24.981, "b": 5.573, "c": 5.591}, "sites": [["Sr", "4a", 0, 0.25, 0], ["Bi", "8b", 0.1998, 0.2188, 0.078], ["Nb", "8b", 0.0835, 0.2504, 0.4966], ["O", "4a", 0, 0.297, 0.4636], ["O", "8b", 0.0675, 0.0188, 0.7378], ["O", "8b", 0.0847, 0.4754, 0.1987], ["O", "8b", 0.1567, 0.1833, 0.4613], ["O", "8b", 0.2501, 0.479, 0.2829]], "relaxed_in": "r²SCAN", "starting_structure": "a calculated one from the Materials Project"}, "values": {"host_band_gap_eV": 4.33, "stable_charges": null, "transition_levels": [{"charges": "+1/0", "above_valence_band_eV": 1.44, "below_conduction_band_eV": 2.9}, {"charges": "0/-1", "above_valence_band_eV": 1.72, "below_conduction_band_eV": 2.62}, {"charges": "-1/-2", "above_valence_band_eV": null, "below_conduction_band_eV": null}, {"charges": "-2/-5", "above_valence_band_eV": null, "below_conduction_band_eV": null}]}, "ground_state": {"method": "r²SCAN", "program": "our DFT code", "energy_above_hull_meV_per_atom": 0, "magnetic_order": "none"}, "notes_on_the_results": {"notes": ["VASP then ran DD-RSH-CAM on seven of the defect's structures and on the perfect cell, with the atoms held. Those are the states that were stable in r²SCAN or might become so, and the hybrid hasn't tested any other charge. The valence-band top is the perfect cell's highest level, moved by r²SCAN's step from its k-point to the true top, and the gap of 4.3 eV is DD-RSH-CAM's by our DFT code. These values leave out spin–orbit coupling, which widens the ground state's gap by 0.02 eV. DD-RSH-CAM's share of exact exchange falls from 100% at short range to 18% at long range, which is the inverse of the crystal's electronic permittivity, and is half way between at 0.4 Å. Where a band edge is made of d levels whose shell isn't full, DD-RSH-CAM's gap can be far too wide: by 1 to 3 eV in the monoxides from MnO to NiO (Liu et al., 2020, J. Phys.: Condens. Matter 32, 015502). In our tests it is 0.7 eV too wide in TiO₂, whose shell is empty, and in LiCoO₂, whose cobalt has no moment, it is 6.5 eV where HSE06 gives 4.2.", "The study in r²SCAN has these doubts. The closed shell at a charge of −3 came out unstable beside a stable open one, from whose structure it wasn't started. So a lower form or spin of it may have been missed, and its energy and levels aren't settled. That charge may be the lowest in mid-gap, so the energy there isn't settled. With the Fermi level at the valence-band top, Bi on Nb's site and a distant vacancy of Bi together cost 2.0 eV less, so there this vacancy may turn into such a pair. The hybrid ran only on its structures, so a level beside a charge of −3 isn't settled here either.", "A hybrid can put a charge's structures and spins in another order than r²SCAN does, and tends to favour bonds between anions. So any other one that r²SCAN had relaxed was to be repeated too, if by r²SCAN's differences of energy it would come within 0.2 eV of being stable in DD-RSH-CAM, or within 0.8 eV where it has more such bonds than r²SCAN's choice. That added one run, at a charge of −1, but that changes none of the stable states.", "The level (+1/0) lies 1.44 eV above the valence-band top and 2.90 eV below the conduction-band bottom. (0/−1) lies 1.72 eV above the valence-band top and 2.62 eV below the conduction-band bottom.", "At a charge of −5, its 6 nearest O (at first 1.88 to 2.12 Å away) move about 0.2 Å outwards. At a charge of −2, with one unpaired electron and 93% of the atoms' spin on two O, one O atom nearby moves 1.8 Å, and then has 1 O at 1.34 Å. At a charge of −1, with two unpaired electrons and 96% of the atoms' spin on two O, one O atom nearby moves 1.4 Å, and then has 1 O at 1.22 Å. At a charge of 0, with one unpaired electron and 83% of the atoms' spin on two O, one O atom nearby moves 1.7 Å, and then has 2 O at 1.33 to 1.39 Å. At a charge of +1, one O atom nearby moves 1.9 Å, into the empty site, and then has 2 O at 1.40 to 1.51 Å, while one other O atom moves 1.2 Å, and 4 atoms have between them formed 3 O–O bonds of 1.40 to 1.51 Å.", "At a charge of −1, DD-RSH-CAM leaves a force of 2.7 eV/Å, net of any in the perfect cell, on an atom, so that state might gain up to some tenths of an eV by relaxing.", "At a charge of −3 or above, the vacancy's holes can bond the anions around it in many ways. So further starting structures brought those anions together, or moved one towards the empty site. The most promising new structures, if any, were also relaxed in r²SCAN, and count where it finds them clearly lower. A still lower one isn't ruled out. At a charge of −5 the correction for the cell's size is 1.0 eV. It takes the charge as a point, and hasn't been tested here at so high a charge, so what rests on that state is less sure than usual.", "Separate calculations, on this crystal or similar ones, suggest that, at a charge of +1, −3 or −4, the vacancy may have a lower structure than this search found. So the values that this is estimated to change most aren't given, and others may be off by some tenths of an eV. The other values and notes are for the structures that were found, which may persist behind a barrier that wasn't calculated.", "The remaining notes are on the crystal's structure and ground state.", "Without spin–orbit coupling, a wide gap in r²SCAN of an oxide of Bi is typically within about 10% of the measured edge of absorption."], "on_the_method": {"known_error": "This sort of defect wasn't checked systematically, but donors' levels deeper than 0.1 eV were 0.4 eV from measured ones on average, and anion vacancies' 0.2 eV."}}, "run_times": {"this_property": ["Our DFT code, r²SCAN DFPT permittivity and Born charges with their ground state (28 atoms, 48 k-points, further k-points of its own for the field's response): 33 s on 16 vCPUs (AMD EPYC).", "Our DFT code, RPA@r²SCAN dielectric matrix at one q-point with its ground state (28 atoms, 4 k-points, 1,623 empty bands, 150 eV screening cutoff): 99 s on 16 vCPUs (AMD EPYC).", "Our DFT code, DD-RSH-CAM single point (28 atoms, 36 k-points): 2.2 min on 16 vCPUs (AMD EPYC).", "Our DFT code, DD-RSH-CAM's screened stand-in single point with band energies (28 atoms, 36 k-points, bands at 1 k-point): 5.9 min on 16 vCPUs (AMD EPYC).", "Our DFT code, r²SCAN single point (28 atoms, 36 k-points): 16 s on 4 vCPUs (Intel Xeon 6975P-C).", "Our DFT code, HSE06 single point (28 atoms, 36 k-points): 2.2 min on 16 vCPUs (AMD EPYC).", "Our DFT code, HSE06 single point with band energies (28 atoms, 36 k-points, bands at 1 k-point): 3.3 min on 16 vCPUs (AMD EPYC).", "Our DFT code, r²SCAN single point with band energies (28 atoms, 72 k-points, bands at 4 k-points): 15 s on 16 vCPUs (AMD EPYC).", "Our DFT code, r²SCAN DFPT Γ-point phonons, permittivity and Born charges with their ground state (28 atoms, 48 k-points, further k-points of its own for the field's response): 3.0 min on 16 vCPUs (AMD EPYC).", "pydefect, finite-size charge corrections, 73 runs: 2 to 4 s each on 4 vCPUs (AMD EPYC), summing to 3.5 min.", "Its runs, timed or not, include those on the perfect crystal, and the semilocal search for the defect's structures."]}}